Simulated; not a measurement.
{"formula": "Mn2ZnIn", "space_group": "P4/mmm", "property": "relaxed structure and formation energy", "method": {"name": "r²SCAN", "program": "dft", "known_error": "On magnetic metals in our tests, it missed measured formation enthalpies by 0.08 eV per atom and volumes by 2% on average. Its competing phases and elements may have used any of our builds. Put on one zero, their energies agreed within 0.13 meV per atom in nine of ten, but about one magnetic run in fifty ended in another state."}, "notes": ["A learned potential took the relaxation's first steps, and DFT finished it. No distortion of lower symmetry was looked for, except any that an order of spins or orbitals brings, so the crystal may be unstable against one.", "The hull is built from a list of measured and predicted phases of these elements, in the same method. Most of those were relaxed by a learned potential and then loosely by DFT, which in a few left the potential's cell as it was.", "In our tests the cohesive energies of 22 transition metals missed by 0.4 eV per atom on average, and a compound carries its elements' errors in proportion.", "The states at the Fermi level are averaged over about 0.1 eV.", "Our list of phases has no other structure of this formula, so none was compared.", "A non-collinear magnetic order, of which none was calculated, may be lower.", "r²SCAN can give a metal moments that are too large, or that the real one lacks, and can choose the wrong order.", "r²SCAN's large moments on Mn made several metals' volumes over 5% too large in our tests."], "values": {"formation_energy_eV_per_atom": -0.051, "energy_above_hull_meV_per_atom": 31, "cohesive_energy_eV_per_atom": 2.63, "band_gap_eV": 0.0, "states_at_fermi_level_per_eV_per_atom": 0.4, "unenhanced_sommerfeld_coefficient_mJ_per_K2_per_mol_of_atoms": 0.95, "density_g_per_cm3": 7.34, "volume_Å3_per_atom": 16.4, "magnetic_order": "antiferromagnetic", "kind_of_order_is_decided_in_this_method": true, "net_moment_μB_per_formula_unit": 0.0, "dimensions_of_bonding": 3, "is_polar": false, "nearest_neighbours_Å": {"Mn–In": 2.83, "Mn–Zn": 2.83}, "neighbours": {"Mn": "4 Zn at 2.83 Å, 4 In at 2.83 Å and 4 Mn at 2.91 Å [cuboctahedron]", "Zn": "8 Mn at 2.83 Å and 4 In at 2.91 Å [cuboctahedron]", "In": "8 Mn at 2.83 Å and 4 Zn at 2.91 Å [cuboctahedron]"}, "shortest_distances_of_other_pairs_Å": {"Zn–Zn": 3.87, "In–In": 3.87}, "lowest_mixture_of_other_formulas": [{"formula": "Mn2In3", "space_group": "P-3m1", "share_of_atoms": 0.417, "formation_energy_eV_per_atom": -0.052, "structure_is_by_analogy": true}, {"formula": "MnZn", "space_group": "Pm-3m", "share_of_atoms": 0.333, "formation_energy_eV_per_atom": -0.111, "structure_is_from": "the Materials Project"}, {"formula": "Mn2Zn", "space_group": "I4/mmm", "share_of_atoms": 0.25, "formation_energy_eV_per_atom": -0.093, "structure_is_from": "our own calculations"}], "energy_above_that_mixture_meV_per_atom": 31}, "structure": {"cell": {"a": 4.115, "c": 3.874}, "sites": [["Mn", "2e", 0, 0.5, 0.5], ["Zn", "1a", 0, 0, 0], ["In", "1c", 0.5, 0.5, 0]], "relaxed_in": "r²SCAN", "before_relaxation": {"source": "a guess, made by putting other elements into a known structure and scaling its cell", "space_group": "P4/mmm", "cell": {"a": 4.034, "c": 3.771}, "sites": [["Mn", "2e", 0, 0.5, 0.5], ["Zn", "1a", 0, 0, 0], ["In", "1c", 0.5, 0.5, 0]]}}, "notes_on_the_results": {"notes": ["The formation energy is relative to antiferromagnetic δ-Mn (lower in r²SCAN than its usual form), hcp Zn and tetragonal In."]}, "run_times": {"relaxation_and_ground_state": ["The learned potential PET-OMat, first guess at the structure, which DFT may not use (4 atoms): 7 s on 4 vCPUs (Intel Xeon).", "r²SCAN single point, 11 runs (spin-polarised): from 7 s (4 atoms, 128 k-points) to 24 s (16 atoms, 160 k-points, light settings) on 4 vCPUs, summing to 2.4 min.", "r²SCAN single point, 5 runs (spin-polarised): from 7 s (16 atoms, 192 k-points, light settings) to 18 s (8 atoms, 1,536 k-points) on 16 vCPUs (AMD EPYC), summing to 59 s.", "r²SCAN relaxation (4 atoms, 588 k-points, spin-polarised, 12 steps): 29 s on 4 vCPUs (AMD EPYC).", "r²SCAN relaxation, 5 runs (spin-polarised): from 8 s (8 atoms, 294 k-points, 2 steps) to 29 s (8 atoms, 1,536 k-points, 5 steps) on 16 vCPUs (AMD EPYC), summing to 81 s.", "r²SCAN single point with band energies (16 atoms, 768 k-points, bands at 84 k-points, spin-polarised): 41 s on 16 vCPUs (AMD EPYC).", "Together these used 60 vCPU-minutes."]}}